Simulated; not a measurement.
{"formula": "Si", "space_group": "C2/m", "property": "quasiparticle band gap", "method": {"name": "G₀W₀ from r²SCAN, without phonons or spin–orbit coupling", "program": "dft", "known_error": "In our tests on 44 semiconductors without heavy atoms, none an oxide, G₀W₀ from r²SCAN missed the measured band gap by 0.15 eV on average, and was more often too wide."}, "notes": ["The DFT code gives the quasiparticle levels, and our own scripts extrapolate them in plane waves and k-points and interpolate them onto a denser mesh of k-points.", "Coordinates of k are in the reciprocal axes of the conventional cell."], "caution": "Some of these results are doubtful; see the notes after them.", "structure": {"cell": {"a": 13.846, "b": 3.847, "c": 6.338, "beta": 96.8}, "sites": [["Si", "4i", 0.0556, 0, 0.3743], ["Si", "4i", 0.2128, 0, 0.5575], ["Si", "4i", 0.273, 0, 0.9146], ["Si", "4i", 0.441, 0, 0.8465]], "relaxed_in": "r²SCAN", "starting_structure": "a calculated one from the Alexandria database"}, "values": {"band_gap_eV": 0.94, "gap_type": "indirect", "valence_top_at": "Γ", "conduction_bottom_at": "zone-boundary point k = (1, 0, −0.5)", "least_direct_gap_eV": 1.26, "least_direct_gap_at": "Γ", "numerical_error_eV": 0.06, "quasiparticle_weight_at_valence_top": 0.77, "quasiparticle_weight_at_conduction_bottom": 0.78, "gap_between_the_same_states_in_r²SCAN_eV": 0.42, "gap_between_the_same_states_with_bare_exchange_eV": 5.0}, "measured": ["Measured on Si (diamond-type): band gap 1.1 eV (indirect).", "Measured on Si (phase not stated): band gap 1.17 eV (near 0 K).", "Measured on Si (diamond cubic, Fd-3m): band gap 1.12 eV (300 K, absorptance spectroscopy with Tauc analysis).", "Measured on Si (phase not stated): smallest direct gap 3.4 eV (4.2 K, at the Γ point).", "Measured on Si (Fd-3m): smallest direct gap 3.3 eV (298 K).", "Measured on Si (diamond, Fd-3m): smallest direct gap 3.4 eV (approximate)."], "ground_state": {"method": "r²SCAN", "program": "dft", "energy_above_hull_meV_per_atom": 82, "band_gap_eV": 0.42, "magnetic_order": "none"}, "notes_on_the_results": {"notes": ["Those differ slightly, which adds to the error of any difference between the runs, and can by itself fail a check.", "On 80 k-points, with the screening and the empty bands cut off at 100 eV, G₀W₀'s gap is an unconverged 0.79 eV. Extrapolating the mesh, from 48 and 80 points, changes that by +0.02 eV. Extrapolating the basis, by runs with harder PAW files and cutoffs of up to 260 eV on a coarser mesh, and by a remainder that is fitted to higher cutoffs in small cells, changes it by +0.13 eV. The numerical error is about ±0.06 eV, mostly from the basis.", "The remaining notes are on the crystal's structure and ground state.", "Another structure of this formula, a measured one (COD 4104917) in space group Fd-3m, lies 82 meV per atom below the crystal."]}, "run_times": {"this_property": ["G₀W₀@r²SCAN quasiparticle energies with their ground state, 2 runs (8 atoms, 397 bands, 100 eV screening cutoff): 14 s (2×2×2 k-mesh) and 57 s (48 k-points) on 4 vCPUs (Intel Xeon).", "G₀W₀@r²SCAN quasiparticle energies with their ground state (8 atoms, 80 k-points, 397 bands, 100 eV screening cutoff): 34 s on 16 vCPUs (Intel Xeon).", "G₀W₀@r²SCAN quasiparticle energies with their ground state, 2 runs (8 atoms, 2×2×2 k-mesh): 84 s (426 bands, 105 eV screening cutoff) and 4.7 min (823 bands, 165 eV screening cutoff) on 4 vCPUs (Intel Xeon).", "G₀W₀@r²SCAN quasiparticle energies with their ground state (8 atoms, 2×2×2 k-mesh, 1,612 bands, 260 eV screening cutoff): 6.9 min on 16 vCPUs (Intel Xeon).", "r²SCAN single point with band energies (8 atoms, 162 k-points, bands at 38 k-points): 16 s on 4 vCPUs (Intel Xeon).", "Together these used 2.5 vCPU-hours."]}}